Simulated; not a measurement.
{"formula": "AgIn0.65Al0.35Te2", "space_group": "I-42d", "property": "random alloy", "of": {"alloy": "AgIn1-xAlxTe2", "x": 0.35}, "method": {"name": "r²SCAN+rVV10 on a special quasirandom cell of 80 atoms, at 0 K and without the entropy of mixing; the gap is HSE06's without spin–orbit coupling, self-consistent on one k-point, plus what a dense mesh adds in the end members, and with degenerate band edges averaged", "program": "The DFT code, and icet 4.0 for the arrangement", "known_error": "In our tests on 14 alloys of tetrahedral semiconductors, the gap (with spin–orbit coupling, where that was calculated) was on average 0.2 eV narrower than the measured one (mostly at low temperature); outside the nitrides the bowing was on average 0.1 eV off, and usually too small; and six alloys' interaction parameters lay on average 0.03 eV from those fitted to phase diagrams, usually above."}, "notes": ["The gap with spin–orbit coupling is HSE06's, less the 0.18 eV that the coupling takes from the end members' gaps in r²SCAN+rVV10, in proportion.", "The distances are means over each shared site's 4 nearest atoms.", "The formation energy is relative to fcc Ag, fcc Al, fcc In and trigonal Te."], "structure": {"cell": {"a": 6.43, "c": 12.494}, "sites": [["Ag", "4a", 0, 0, 0], [{"In": 0.65, "Al": 0.35}, "4b", 0, 0, 0.5], ["Te", "8d", 0.2544, 0.25, 0.125]], "relaxed_in": "r²SCAN+rVV10", "starting_structure": "one between the relaxed AgInTe2 and AgAlTe2, both begun in the structure of AgInTe2, which is a measured one from the Crystallography Open Database"}, "values": {"band_gap_eV": 1.32, "band_gap_with_spin_orbit_eV": 1.14, "gap_type": "direct", "valence_top_at": "Γ", "conduction_bottom_at": "Γ", "bowing_at_this_x_eV": 0.3, "end_members_gaps_in_this_structure_eV": {"AgInTe2": 0.99, "AgAlTe2": 2.12}, "mixing_energy_meV_per_atom": 2.2, "interaction_parameter_eV_per_shared_site": 0.038, "formation_energy_eV_per_atom": -0.349, "density_g_per_cm3": 5.75, "volume_Å3_per_atom": 32.29, "volume_above_vegards_law_percent": 0.0, "mean_nearest_neighbour_distances_Å": {"In–Te": 2.8, "Al–Te": 2.64}}, "ground_state": {"method": "r²SCAN+rVV10", "program": "dft", "energy_above_hull_meV_per_atom": 2}, "notes_on_the_results": {"notes": ["The structure is the supercell's average, in AgInTe2's symmetry, and the atoms lie up to 0.20 Å from its sites. A learned potential took the relaxation's first steps, and DFT finished it."]}, "run_times": {"this_property": ["r²SCAN+rVV10 single point, 4 runs (8 atoms): from 6 s (32 k-points, spin-polarised) to 13 s (128 k-points) on 4 vCPUs, summing to 37 s.", "r²SCAN+rVV10 relaxation (8 atoms, 75 k-points, 4 steps): 10 s on 4 vCPUs (AMD EPYC 9R45).", "r²SCAN+rVV10 single point with band energies, 2 runs (8 atoms, 5×5×5 k-mesh): 11 s (bands at 3 k-points) and 65 s (bands at 61 k-points) on 4 vCPUs.", "r²SCAN+rVV10+SOC single point with band energies, 2 runs (8 atoms, 75 k-points): 10 s (bands at 9 k-points) and 49 s (with a search for the band edges over many further k-points) on 16 vCPUs.", "The learned potential PET-MAD, first guess at the structure, which DFT may not use (8 atoms): 14 s on 4 vCPUs (AMD EPYC).", "r²SCAN+rVV10 single point, 5 runs (8 atoms): from 10 s (36 k-points, spin-polarised) to 16 s (80 k-points) on 4 vCPUs (AMD EPYC), summing to 62 s.", "r²SCAN+rVV10 relaxation, 2 runs (8 atoms): 12 s (32 k-points, 4 steps) and 13 s (36 k-points, 5 steps) on 4 vCPUs (AMD EPYC).", "r²SCAN+rVV10 relaxation (80 atoms, 2×2×2 k-mesh, 5 steps): 2.4 min on 16 vCPUs (AMD EPYC).", "r²SCAN+rVV10 single point with band energies, 4 runs (8 atoms): from 7 s (10 k-points, bands at 4 k-points) to 17 s (36 k-points, bands at 49 k-points) on 4 vCPUs (AMD EPYC), summing to 40 s.", "r²SCAN+rVV10 single point with band energies (80 atoms, 1 k-point, bands at 1 k-point): 22 s on 16 vCPUs (AMD EPYC).", "The learned potential PET-MAD, relaxations of the shaken end members, with the choice of their supercell (80 atoms): 53 s on 4 vCPUs (AMD EPYC).", "HSE06 single point with band energies, 4 runs (8 atoms, bands at 4 k-points): from 21 s (10 k-points) to 31 s (75 k-points) on 16 vCPUs (AMD EPYC), summing to 1.8 min.", "icet and the learned potential PET-MAD, search for a special quasirandom structure, and its relaxation to start DFT from (80 atoms): 45 s on 4 vCPUs (AMD EPYC).", "r²SCAN+rVV10+SOC single point with band energies, 2 runs (8 atoms, 10 k-points, bands at 4 k-points): 20 to 26 s each on 4 vCPUs (AMD EPYC).", "HSE06 single point with unfolded bands (80 atoms, 1 k-point, bands at 1 k-point): 17 min on 32 vCPUs (AMD EPYC).", "Together these used 11 vCPU-hours.", "Of these, the runs added for a random alloy's supercell (methods run: r²SCAN+rVV10, a learned potential, HSE06, r²SCAN+rVV10+SOC) used 11 vCPU-hours.", "A calculation may also rest on runs that weren't added for it.", "Its runs, timed or not, include those on its pure end members."]}}